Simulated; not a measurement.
{"formula": "RuH2Cl6", "space_group": "C2/c", "property": "electric field gradients and quadrupole couplings", "method": {"name": "r²SCAN+rVV10", "program": "dft", "known_error": "In our tests on 74 crystals, none a known magnet or with a U, 83 quadrupole couplings lay typically 10% from the measured ones, but small ones can be far off, and in four salts with nearly degenerate d orbitals Fe's Mössbauer splittings were mostly 1.6 to 3 times too large."}, "notes": ["The gradients are for atoms at rest. Vzz is the tensor's principal value of largest size. A coupling is the size of eQVzz/h, for the isotope's tabulated quadrupole moment Q (Stone, IAEA, INDC(NDS)-0833, 2021). A site's number counts its element's sites in the structure's order.", "Our tests had no ²H.", "The remaining notes are on the crystal's structure and ground state.", "Without a U, the gap in r²SCAN+rVV10 of a compound with moments on an open d shell can be several times too narrow.", "r²SCAN+rVV10 can choose the wrong magnetic order, or give one to a crystal that really has none."], "caution": "The crystal's structure or ground state is in some doubt; see the notes after the results.", "structure": {"cell": {"a": 12.246, "b": 10.757, "c": 5.931, "beta": 96.89}, "sites": [["Ru", "4e", 0, 0.0893, 0.25], ["H", "8f", 0.125, 0.4764, 0.7914], ["Cl", "8f", 0.1064, 0.077, 0.6086], ["Cl", "8f", 0.1163, 0.2287, 0.1303], ["Cl", "8f", 0.1293, 0.4084, 0.6114]], "relaxed_in": "r²SCAN+rVV10", "starting_structure": "a calculated one from the Alexandria database"}, "values": {"sites": {"Ru": {"Vzz_1e21_V_per_m2": 14.8, "asymmetry": 0.3, "isotope": "101Ru", "quadrupole_coupling_size_MHz": 165, "highest_NQR_line_MHz": 48.5}, "H": {"Vzz_1e21_V_per_m2": 2.25, "asymmetry": 0.02, "isotope": "2H", "quadrupole_coupling_size_MHz": 0.155, "highest_NQR_line_MHz": 0.117}, "Cl1": {"Vzz_1e21_V_per_m2": -17.9, "asymmetry": 0.37, "Vzz_axis": "at 90° to its shortest bond (to Ru)", "isotope": "35Cl", "quadrupole_coupling_size_MHz": 35.4, "highest_NQR_line_MHz": 18.1}, "Cl2": {"Vzz_1e21_V_per_m2": 21.1, "asymmetry": 0.42, "Vzz_axis": "towards a neighbouring Ru", "isotope": "35Cl", "quadrupole_coupling_size_MHz": 41.6, "highest_NQR_line_MHz": 21.4}, "Cl3": {"Vzz_1e21_V_per_m2": 28.9, "asymmetry": 0.13, "Vzz_axis": "towards a neighbouring H", "isotope": "35Cl", "quadrupole_coupling_size_MHz": 57.0, "highest_NQR_line_MHz": 28.6}}}, "ground_state": {"method": "r²SCAN+rVV10", "program": "dft", "energy_above_hull_meV_per_atom": 32, "magnetic_order": "ferromagnetic", "kind_of_order_is_decided_in_this_method": false}, "notes_on_the_results": {"notes": ["By Löwdin's projections, Cl1's p orbital along the axis of Vzz holds 1.93 electrons, and the two across it 1.67 each on average; Cl2's p orbital along the axis of Vzz holds 1.54 electrons, and the two across it 1.89 each on average; Cl3's p orbital along the axis of Vzz holds 1.40 electrons, and the two across it 1.96 each on average. These counts move charge from anions to cations, so they compare only between sites with like neighbours, and to about 0.03 electron. In our tests such counts followed large changes of a gradient, but not always those of about 10%.", "The gradients are those of the magnetic state, whose order, uneven filling of the orbitals or slight distortion can give a site a gradient or an asymmetry that the structure's symmetry forbids. Where it makes a site's atoms differ, the largest is given. Vzz runs from −17.9 to −15.2 at Cl1 and from +16.6 to +21.1 at Cl2. An NQR line leaves out the hyperfine field of that order, which would split it.", "The remaining notes are on the crystal's structure and ground state.", "The magnetic order is undecided, since the lowest states are too close to rank with confidence.", "A distortion to a lower symmetry strains the crystal by up to 2.9% and shifts atoms by up to 0.08 Å, which is averaged out in the structure that is given.", "The ground state leaves out spin–orbit coupling, which is strong on Ru, and can change or remove the moments, and with them the order and any gap."]}, "run_times": {"this_property": ["r²SCAN+rVV10 single point with electric field gradients (36 atoms, 120 k-points, spin-polarised): 4.0 min on 16 vCPUs (Intel Xeon).", "r²SCAN+rVV10 single point (36 atoms, 120 k-points, spin-polarised): 8.7 min on 16 vCPUs (Intel Xeon).", "Together these used 3.4 vCPU-hours."]}}